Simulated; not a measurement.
{"formula": "MgMn5O7F", "space_group": "R3m", "property": "effective masses", "method": {"name": "r²SCAN+U without spin–orbit coupling or phonons, as the bare bands' conductivity masses, averaged over each edge's carriers at 300 K", "program": "The DFT code and BoltzTraP2 26.3.1"}, "notes": ["A carrier's mass is the harmonic mean over directions.", "The distance to the next band is the least at one k-point, among the states within 0.1 eV of the edge.", "The moments are held in their order, which a real crystal may have lost at 300 K. Another order, even of nearly the same energy, can halve or double a heavy mass.", "Values are capped at 50 mₑ. A heavier mass is only rough, and the interpolation's noise can make it far too light.", "These masses can depend strongly on the U, and with the same U two codes differed by a quarter in one of our tests. Real carriers in such a crystal may hop as small polarons, which are left out.", "The remaining notes are on the crystal's structure and ground state.", "In our tests on oxides of divalent Mn or Ni, the gap in r²SCAN with a U was mostly too narrow, by up to 1.8 eV.", "r²SCAN+U can choose the wrong magnetic order, or give one to a crystal that really has none."], "caution": "Some of these results are doubtful; see the notes after them.", "values": {"electron_mass_mₑ": 3.0, "electron_masses_by_direction_mₑ": {"in the ab plane": 2.0, "along c": 48}, "electron_density_of_states_mass_mₑ": 6.7, "effective_density_of_conduction_states_at_300_K_per_cm3": 4.4e+20, "distance_to_the_next_conduction_band_of_its_spin_eV": 0.23, "hole_mass_mₑ": "over 50", "hole_masses_by_direction_mₑ": {"in the ab plane": 37, "along c": "over 50"}, "hole_density_of_states_mass_mₑ": 28, "effective_density_of_valence_states_at_300_K_per_cm3": 3.7e+21, "distance_to_the_next_valence_band_of_its_spin_eV": 0.0}, "structure": {"cell": {"a": 6.074, "c": 15.031}, "sites": [["Mg", "3a", 0, 0, 0], ["Mn", "3a", 0, 0, 0.2169], ["Mn", "3a", 0, 0, 0.5994], ["Mn", "9b", 0.1616, 0.8384, 0.4307], ["O", "3a", 0, 0, 0.3475], ["O", "9b", 0.1501, 0.8499, 0.7017], ["O", "9b", 0.1832, 0.8168, 0.1679], ["F", "3a", 0, 0, 0.8714]], "relaxed_in": "r²SCAN+U (U = 1.7 eV on Mn)", "starting_structure": "a calculated one from the Materials Project"}, "ground_state": {"method": "r²SCAN+U", "program": "dft", "energy_above_hull_meV_per_atom": 53, "magnetic_order": "antiferromagnetic"}, "notes_on_the_results": {"notes": ["Holes: 36.6 mₑ in the ab plane and 680 along c, with a harmonic mean of 53. Their density-of-states mass, with all bands and valleys, is 28.1 mₑ. At the edge's own wavevector, the next band of its spin lies 0.10 eV lower. Among the states within 0.1 eV of the edge, that vertical distance falls to zero.", "The gap of these bands, 1.14 eV, is well under HSE06's, 2.42, but HSE06 can overstate the gaps of such compounds, so either may be the nearer.", "The magnetic cell is twice as large as the crystal's primitive cell. That folds the bands, so the next band can be the same one, brought from another wavevector."], "on_the_method": {"known_error": "We have no test on magnets or on bands as narrow as its holes', whose masses depend strongly on the functional and the U, and whose real carriers often hop as small polarons."}}, "run_times": {"this_property": ["r²SCAN+U single point with band energies, 5 runs (28 atoms, 108 k-points, spin-polarised): from 23 s (bands at 28 k-points) to 3.0 min (bands at 320 k-points) on 16 vCPUs (AMD EPYC), summing to 7.7 min.", "BoltzTraP2, band interpolation and Boltzmann transport (28 atoms, 14 bands, 176 irreducible k-points): 6 s on 4 vCPUs (AMD EPYC).", "Together these used 2.1 vCPU-hours."]}}